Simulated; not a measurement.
{"step": "NiCp(NO)* → Ni(Cp)* + NO*", "covered_by": "Si*, 14 in the cell, or 13.4 a nm²", "abbreviations": {"Cp": "cyclopentadienyl, C5H5"}, "face": "δ-Ni₂Si(100)", "about": "Part of a network of reactions for the thermal atomic layer deposition of Ni2Si on itself. The slab was cut from the crystal at rev-vdW-DF2's lattice (a = 5.016, b = 3.715, c = 7.040 Å), and is 6.9 Å thick, with its lowest 44% of atoms held and Ni outermost. In rev-vdW-DF2 it had the lowest surface energy, by only 1 to 3%, of 57 endings of 9 low-index faces that aren't polar, each in its smallest cell, at chemical potentials midway between those of the film's equilibria with its two neighbouring solids. In rev-vdW-DF2's tests of this slab with Cl, CO and an adatom, a finer k-mesh than the energies' moved an energy of adsorption by up to 0.007 eV (0.5%), a wider cell (where the site was the same) by 0.009 eV (0.7%), and more held layers by 0.07 eV (5.0%), where the percentages are of those energies' mean size. The film is taken to be this form of the crystal, though it may grow in another, or be amorphous.", "method": "Plane-wave PAW DFT in our DFT code. rev-vdW-DF2 made the structures and vibrations, from starts that learned potentials proposed, and r²SCAN+rVV10, optB88-vdW and RPBE are single points on those structures. optB88-vdW is close kin to rev-vdW-DF2, so their agreement shows little. RPBE has no dispersion, so it binds large fragments too weakly, to the slab and to each other. A star marks what is adsorbed. Energies are electronic, with no zero-point energy unless they say so. PET-MAD ran with D3 dispersion. The slab is Ni48Si24, with its lowest 32 atoms held, in a cell of 1.05 nm² by 27.5 Å, with a dipole correction. Its k-mesh is 2×2 shifted for structures and 3×3 for energies, which are extrapolated from a Gaussian smearing of 0.2 eV. Each energy had a search for lower electronic states. rev-vdW-DF2's also tested for a magnet, and the other methods have spin only where it found one. In a bond or a structure the slab's atoms are marked (s) and the layer's (l), and z is from the slab's highest atom under the layer alone. Atoms count as bonded within 1.22 times the sum of their covalent radii plus 0.1 Å, and hollows of different stacking aren't told apart. Wavenumbers are with the slab held still, so by the reduced mass the stretch of a bond to one of its atoms is too low, by up to about half where that atom is much the lighter. The layer is held still too, so the stretch of a heavy atom's bond to one of its light atoms can be several times too low. The layer serves as the surface. Its atoms stay near their places in the lowest arrangement found in which all touch the slab, and none of the slab's moves by over about 1.8 Å. Each energy is taken against that layer alone. Whatever the equation names is added to the whole layer. Whether such a layer would form, or last at a process's temperature, isn't tested here. Each reactant and product is at its lowest found, in a cell of its own with the whole layer.", "the_layer_alone_in_rev-vdW-DF2": {"copies_by_their_bonds": {"Si to 2 Ni": 4, "Si to 3 Ni and 2 Si": 4, "Si to 2 Ni and 1 Si": 2, "Si to 3 Ni and 1 Si": 2, "Si to 1 Ni": 2}, "contacts_of_bonding_length_between_copies": {"Si–Si": 18}}, "search": "The learned potential PET-MAD began 18 scans and 40 guesses with the bonds half made, and refined the lowest. DFT tried 1 of its lowest paths, and a lower one may exist. Moves between sites are taken to be faster than the step.", "known_errors": ["Against 15 barriers of small molecules on Ru, Rh, Ir and NiAl, derived from measurements (three are those of functionals that match molecular beams, one of them RPBE), the mean absolute error was 0.41 eV (46% of the mean size) in rev-vdW-DF2, 0.50 (55%) in r²SCAN+rVV10, 0.35 (39%) in optB88-vdW and 0.16 (18%) in RPBE. On average rev-vdW-DF2 put the 7 from the gas 0.56 eV (77%) too low, the 5 splittings on the surface 0.29 eV (31%) too low and the 3 recombinations 0.28 eV (22%) too high. In rev-vdW-DF2, 29 differences between them of over 0.2 eV (0.87 on average) were 58% off, and 86% had the right sign. So rev-vdW-DF2 missed our pass mark (0.2 eV and 25%, with differences under 50% off and 85% right in sign). RPBE met it. Trends between faces are barely tested. No measured case had a halogen, a precursor or a large ligand, or was on Mo or a silicide.", "In all 26 whole reactions that were checked against tabulated enthalpies (of metal halides, carbonyls and RuO₄), all four methods put the way from the gaseous precursor to the film too far uphill, by a mean 1.6 to 1.9 eV a molecule (47% to 57% of the mean size). Their spread doesn't show this error, and how it's shared among the steps is unknown.", "That check is of clean faces. Among spectators only two values were checked, water's binding among O on Ru and CO's barrier to burning among O on Rh (with 0.44 of a layer, against the measured 0.5), and the mean absolute error was 0.18 eV (20% of the mean size) in rev-vdW-DF2, 0.33 (37%) in r²SCAN+rVV10, 0.18 (21%) in optB88-vdW and 0.27 (30%) in RPBE. These are too few for a pass.", "A lower arrangement may exist. A fragment that is no step's reactant has seldom had such a start.", "Of 161 random states and tops on covered faces, a search twice as long from another seed found one lower by over 0.1 eV for 29 (18%), by 1.12 eV at most, and only a higher one for 25. It found one for 1 of the 2 that had none.", "In 14 random cases with no spin in the narrower cells, VASP's r²SCAN+rVV10 gave the saddles' heights over their two ends within 0.008 eV of this program's on average (1.0% of their mean size), and 0.04 eV at worst."], "outcome": "The top is a saddle that was converged on DFT's forces, with a negative curvature along its mode. DFT relaxations from its two sides gave the structures before and after it. Those could stop at 0.05 eV/Å, so either may be a shelf and no true minimum.", "top_above_the_reactants_eV": {"covered": {"rev-vdW-DF2": 0.64, "r²SCAN+rVV10": 0.74, "optB88-vdW": 0.66, "RPBE": 0.59, "range": "0.15 eV, 23% of their mean size (0.10 eV without RPBE)"}, "clean": {"rev-vdW-DF2": 0.61, "r²SCAN+rVV10": 0.67, "optB88-vdW": 0.6, "RPBE": 0.44}}, "top_above_the_free_molecule_eV": {"covered": {"rev-vdW-DF2": -2.15, "r²SCAN+rVV10": -2.53, "optB88-vdW": -2.3, "RPBE": -0.64, "range": "1.89 eV, 99% of their mean size (0.38 eV without RPBE)", "signs": "agree"}, "clean": {"rev-vdW-DF2": -2.33, "r²SCAN+rVV10": -2.6, "optB88-vdW": -2.27, "RPBE": -0.9}}, "rise_of_the_top_from_the_clean_face_eV": {"rev-vdW-DF2": 0.18, "r²SCAN+rVV10": 0.07, "optB88-vdW": -0.03, "RPBE": 0.26, "range": "0.29 eV, 215% of their mean size (0.21 eV without RPBE)", "signs": "too near zero to tell"}, "rates": {"about": "By transition-state theory, at kT/h over the highest in free energy of the top and the two sides, with no tunnelling, diffusion or count of equivalent paths. Where two fragments meet, a constant is per site, and is to be multiplied by both coverages. The adsorbate's atoms vibrate harmonically on a rigid slab, with imaginary modes and those under 50 cm⁻¹ raised to that, which understates the entropy of what is loosely bound. They leave out the layer's own vibrations and the entropy of its arrangements. The products apart have no energy here, so no rise to them is counted.", "°C": [200, 300, 400], "forward": {"rev-vdW-DF2_zero_point_change_to_the_top_eV": -0.04, "rev-vdW-DF2_prefactor_over_the_top_at_300_°C_per_s": "5.9e+12", "log10_rate_constant_per_s": {"rev-vdW-DF2": [6.3, 7.5, 8.3], "r²SCAN+rVV10": [5.2, 6.6, 7.5], "optB88-vdW": [6.1, 7.3, 8.2], "RPBE": [6.8, 7.9, 8.7], "range": [1.6, 1.3, 1.2], "range_without_RPBE": [1.1, 0.9, 0.8]}}, "from_the_gas": {"about": "Of an ideal gas that is trapped at every collision, and then either leaves or takes this step, on 15 sites a nm².", "collisions_per_site_and_s_at_10_Pa": [6500.0, 5900.0, 5500.0], "log10_chance_per_collision": {"rev-vdW-DF2": [0.0, 0.0, 0.0], "r²SCAN+rVV10": [0.0, 0.0, 0.0], "optB88-vdW": [0.0, 0.0, 0.0], "RPBE": [0.0, -0.2, -0.5], "range": [0.0, 0.2, 0.5], "range_without_RPBE": [0.0, 0.0, 0.0]}}}, "in_rev-vdW-DF2": {"apart": {"NiCp(NO)*": "Ni to 2 Si; N to 2 Si; O to 1 Si"}, "along_the_path": {"before": {"eV_against_the_top_on_the_structures_mesh": -0.63, "parting_Ni1–N12_Å": 1.94, "bonded": "Ni to 2 Si; N to 2 Si; O to 1 Si"}, "top": {"eV_against_the_top_on_the_structures_mesh": 0.0, "parting_Ni1–N12_Å": 2.41, "bonded": "Ni to 2 Si; N to 2 Si; O to 1 Si"}, "after": {"eV_against_the_top_on_the_structures_mesh": -1.35, "parting_Ni1–N12_Å": 3.29, "bonded": "Ni to 3 Si; N to 2 Si; O to 1 Si"}}, "at_the_top": {"bonds_to_the_slab_Å": {"Ni1–Si(l)": [2.18, 2.29], "N12–Si(l)": [1.81, 1.81], "O13–Si(l)": [1.73]}, "own_bonds_Å": {"Ni1–C2": 2.15, "Ni1–C4": 2.19, "C2–C4": 1.42, "Ni1–C6": 2.15, "C4–C6": 1.43, "Ni1–C8": 2.12, "C6–C8": 1.43, "Ni1–C10": 2.11, "C2–C10": 1.43, "C8–C10": 1.43, "N12–O13": 1.45}, "bader_charge_e": -2.28, "bader_charges_e": {"Ni1": 0.09, "C2": -0.1, "C4": -0.08, "C6": -0.11, "C8": -0.11, "C10": -0.11, "N12": -1.21, "O13": -0.96}, "work_function_eV": {"the_layer_alone": 4.92, "with_it": 4.52}, "wavenumbers_cm-1": "136i 55 60 72 139 166 188 255 288 310 341 380 521 563 566 661 769 779 791 793 809 811 871 881 988 992 1030 1034 1105 1242 1311 1312 1403 1405 3126 3131 3141 3143 3154", "structure_Å": "Ni1 0.00 0.00 2.84; C2 -0.04 -0.82 4.83; H3 -0.17 -1.88 5.05; C4 1.20 -0.15 4.67; H5 2.18 -0.61 4.70; C6 0.93 1.22 4.35; H7 1.67 1.99 4.16; C8 -0.49 1.40 4.35; H9 -1.01 2.34 4.17; C10 -1.09 0.13 4.64; H11 -2.16 -0.06 4.71; N12 1.45 -1.65 1.86; O13 2.04 -2.73 2.63; Si(l) -0.29 -1.60 1.39; Si(l) -0.31 1.05 0.83; Si(l) 2.44 -1.17 0.43; Si(l) 2.64 -4.01 1.61"}}, "notes": ["NiCp(NO)* is bound differently on the clean face (Ni to 3 Ni and 2 Si; C to 1 Ni (×4); N to 1 Ni), so the two faces' values are of unlike states.", "The two faces' tops are bound in unlike ways, so their difference includes a change of path."], "doubts": ["Some of these results are doubtful; see the notes after them."], "notes_on_the_results": {"doubts": ["In rev-vdW-DF2 1 of 4 starts of NiCp(NO)* didn't stay as they were. The lowest of those became NiCpN* + O*, 1.91 eV below the given state, which may be short-lived.", "NiCp(NO)* on the clean face has a ring that lies on the slab, and holds its Ni by only one carbon, so it's well on the way to splitting."]}, "run_times": ["a search for a fragment's layers with the learned potential PET-MAD (97 atoms): 3,870 s on 16 vCPUs (AMD EPYC).", "anneals by molecular dynamics, and relaxations with a learned potential, and not DFT (86 atoms): 100 s on one shared H100.", "relaxations with a learned potential, and not DFT (86 atoms): 1 s on one shared H100.", "rev-vdW-DF2 relaxation of a slab in our DFT code, 5 runs (86 atoms): 56 to 94 s each on 16 vCPUs (AMD EPYC).", "rev-vdW-DF2 single point on a slab in our DFT code, with a search for lower electronic states, 4 runs (86 to 99 atoms): 29 to 925 s each on 16 vCPUs (AMD EPYC, Intel Xeon).", "a search for a fragment's poses with the learned potential PET-MAD (99 atoms): 1,593 s on 16 vCPUs (Intel Xeon).", "a search for a step's saddles with the learned potential PET-MAD, 2 runs (99 atoms): 1,164 to 1,177 s each on 16 vCPUs (AMD EPYC).", "rev-vdW-DF2 search for a saddle and its ends in our DFT code, with the learned potential PET-MAD choosing the steps (99 atoms): 845 s on 16 vCPUs (Intel Xeon).", "r²SCAN+rVV10 single point on a slab in our DFT code, with a search for lower electronic states, 2 runs (86 to 99 atoms): 176 to 289 s each on 16 vCPUs (AMD EPYC).", "optB88-vdW single point on a slab in our DFT code, with a search for lower electronic states, 2 runs (86 to 99 atoms): 75 to 109 s each on 16 vCPUs (AMD EPYC, Intel Xeon).", "RPBE single point on a slab in our DFT code, with a search for lower electronic states, 2 runs (86 to 99 atoms): 55 to 68 s each on 16 vCPUs (AMD EPYC, Intel Xeon).", "rev-vdW-DF2 force constants of an adsorbate by finite differences in our DFT code, 3 runs (99 atoms): 611 to 1,085 s each on 16 vCPUs (Intel Xeon)."]}